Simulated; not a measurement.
{"formula": "Li2MnSnCl6", "space_group": "R3", "property": "altermagnetism and spin splitting", "method": {"name": "r²SCAN+U (U = 1.7 eV on Mn)", "program": "dft", "known_error": "Its classing of a given order agreed with a second analysis for all 137 antiferromagnets in our tests, so it is as sure as the calculated order and structure."}, "notes": ["These values belong to the calculated collinear order, which may well not be the real one, and another order would have others.", "The values leave out spin–orbit coupling.", "The remaining notes are on the crystal's structure and ground state.", "In our tests on five chlorides and bromides, the gap in r²SCAN with a U was up to 1.5 eV too narrow.", "r²SCAN+U can choose the wrong magnetic order, or give one to a crystal that really has none."], "structure": {"cell": {"a": 6.596, "c": 18.017}, "sites": [["Li", "3a", 0, 0, 0], ["Li", "3a", 0, 0, 0.4956], ["Mn", "3a", 0, 0, 0.6922], ["Sn", "3a", 0, 0, 0.199], ["Cl", "9b", 0.0058, 0.341, 0.7604], ["Cl", "9b", 0.0166, 0.6238, 0.2662]], "relaxed_in": "r²SCAN+U (U = 1.7 eV on Mn)", "starting_structure": "a calculated one from the Alexandria database"}, "values": {"is_altermagnet": false, "largest_spin_moment_within_a_sphere_μB": 4.51}, "ground_state": {"method": "r²SCAN+U", "program": "dft", "energy_above_hull_meV_per_atom": 40, "magnetic_order": "antiferromagnetic"}, "notes_on_the_results": {"notes": ["In the calculated order, spins are opposed in 2/3 of the Mn–Mn pairs at 6.60 Å and in 1/3 at 7.11 Å. The real crystal's pattern can be another.", "It isn't an altermagnet, since a translation takes one spin's atoms to the other's, which makes the two spins' bands the same at every k-point. None of the orders that were searched is one."]}}